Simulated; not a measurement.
{"formula": "Ba2La2CoW2O12", "space_group": "R-3m", "property": "electric field gradients and quadrupole couplings", "method": {"name": "r²SCAN+U (U = 2.3 eV on Co and 3 eV on W)", "program": "dft", "known_error": "In our tests on 74 crystals, none a known magnet or with a U, 83 quadrupole couplings lay typically 10% from the measured ones, but small ones can be far off, and in four salts with nearly degenerate d orbitals Fe's Mössbauer splittings were mostly 1.6 to 3 times too large."}, "notes": ["The gradients are for atoms at rest. Vzz is the tensor's principal value of largest size. A coupling is the size of eQVzz/h, for the isotope's tabulated quadrupole moment Q (Stone, IAEA, INDC(NDS)-0833, 2021). A site's number counts its element's sites in the structure's order.", "Spin–orbit coupling is left out, which can move the gradients at and beside W. In our tests it moved some heavy elements' by next to nothing, and Bi's in Bi₂Se₃ by over half.", "We haven't compared a gradient at W with measurement, so the known error doesn't cover it.", "The gradients are those of the magnetic state, whose order, uneven filling of the orbitals or slight distortion can give a site a gradient or an asymmetry that the structure's symmetry forbids. Where it makes a site's atoms differ, the largest is given. An NQR line leaves out the hyperfine field of that order, which would split it.", "The remaining notes are on the crystal's structure and ground state.", "In our tests on oxides, the gap in r²SCAN with a U missed measured ones by 0.5 eV on average, and was about as often too wide as too narrow.", "r²SCAN+U can choose the wrong magnetic order, or give one to a crystal that really has none."], "caution": "The crystal's structure or ground state is in some doubt; see the notes after the results.", "structure": {"cell": {"a": 5.669, "c": 27.461}, "sites": [["Ba", "6c", 0, 0, 0.1334], ["La", "6c", 0, 0, 0.294], ["Co", "3a", 0, 0, 0], ["W", "6c", 0, 0, 0.4191], ["O", "18h", 0.1543, 0.8457, 0.6281], ["O", "18h", 0.1677, 0.8323, 0.2157]], "relaxed_in": "r²SCAN+U (U = 2.3 eV on Co and 3 eV on W)", "starting_structure": "a calculated one from the Open Quantum Materials Database"}, "values": {"sites": {"Ba": {"Vzz_1e21_V_per_m2": 2.05, "asymmetry": 0.0, "isotope": "137Ba", "quadrupole_coupling_size_MHz": 11.7, "highest_NQR_line_MHz": 5.86}, "La": {"Vzz_1e21_V_per_m2": -10.2, "asymmetry": 0.0, "isotope": "139La", "quadrupole_coupling_size_MHz": 50.8, "highest_NQR_line_MHz": 10.9}, "Co": {"Vzz_1e21_V_per_m2": 10.2, "asymmetry": 0.0, "Vzz_axis": "along c", "isotope": "59Co", "quadrupole_coupling_size_MHz": 104, "highest_NQR_line_MHz": 22.3}, "W": {"Vzz_1e21_V_per_m2": 13.9, "asymmetry": 0.0}, "O1": {"Vzz_1e21_V_per_m2": 2.74, "asymmetry": 0.25, "isotope": "17O", "quadrupole_coupling_size_MHz": 1.7, "highest_NQR_line_MHz": 0.503}, "O2": {"Vzz_1e21_V_per_m2": -1.45, "asymmetry": 0.32, "isotope": "17O", "quadrupole_coupling_size_MHz": 0.895, "highest_NQR_line_MHz": 0.263}}}, "ground_state": {"method": "r²SCAN+U", "program": "dft", "energy_above_hull_meV_per_atom": 25, "magnetic_order": "ferromagnetic", "kind_of_order_is_decided_in_this_method": false}, "notes_on_the_results": {"notes": ["By Löwdin's projections, Co's d orbitals hold 7.21 electrons, and dxy + dx²−y² − (dxz + dyz)/2 − dz² is +0.31, with z along the axis of Vzz. These counts move charge from anions to cations, so they compare only between sites with like neighbours, and to about 0.03 electron. A positive imbalance makes Vzz more positive, but uneven p orbitals, which aren't counted, often outweigh it.", "The remaining notes are on the crystal's structure and ground state.", "The magnetic order is undecided, since the lowest states are too close to rank with confidence.", "The electrons with a U may settle in several states, and this is the lowest that a search found in this cell."]}, "run_times": {"this_property": ["r²SCAN+U single point with electric field gradients (19 atoms, 196 k-points, spin-polarised): 27 s on 16 vCPUs (AMD EPYC).", "r²SCAN+U single point (19 atoms, 196 k-points, spin-polarised): 25 s on 16 vCPUs (AMD EPYC).", "Together these used 14 vCPU-minutes."]}}